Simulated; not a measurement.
{"formula": "BaSr2Zn9", "space_group": "R-3m", "property": "relaxed structure and formation energy", "method": {"name": "r²SCAN", "program": "dft", "known_error": "On alloys and other crystals with few anions or none in our tests, it missed measured formation enthalpies by 0.05 eV per atom and volumes by 1.5% on average. Its competing phases and elements may have used any of our builds. Put on one zero, their energies agreed within 0.13 meV per atom in nine of ten, but about one magnetic run in fifty ended in another state."}, "notes": ["A learned potential took the relaxation's first steps, and DFT finished it. No distortion of lower symmetry was looked for, except any that an order of spins or orbitals brings, so the crystal may be unstable against one.", "The hull is built from a list of measured and predicted phases of these elements, in the same method. Most of those were relaxed by a learned potential and then loosely by DFT, which in a few left the potential's cell as it was.", "The states at the Fermi level are averaged over about 0.1 eV.", "A label such as Zn1 counts that element's sites, in the structure's order.", "The formation energy is relative to bcc Ba, fcc Sr (ferromagnetic in r²SCAN, unlike the real metal; the moments lower that metal by about 8 meV per Sr atom) and hcp Zn.", "Our list of phases has no other structure of this formula, so none was compared."], "structure": {"cell": {"a": 5.759, "c": 26.275}, "sites": [["Ba", "3a", 0, 0, 0], ["Sr", "6c", 0, 0, 0.1442], ["Zn", "3b", 0, 0, 0.5], ["Zn", "6c", 0, 0, 0.3348], ["Zn", "18h", 0.1654, 0.8346, 0.2529]], "relaxed_in": "r²SCAN", "before_relaxation": {"source": "a calculated one from the Alexandria database", "space_group": "R-3m", "cell": {"a": 5.857, "c": 26.465}, "sites": [["Ba", "3a", 0, 0, 0], ["Sr", "6c", 0, 0, 0.1441], ["Zn", "3b", 0, 0, 0.5], ["Zn", "6c", 0, 0, 0.3352], ["Zn", "18h", 0.1646, 0.8354, 0.2525]]}}, "values": {"formation_energy_eV_per_atom": -0.181, "energy_above_hull_meV_per_atom": 72, "cohesive_energy_eV_per_atom": 1.75, "band_gap_eV": 0.0, "states_at_fermi_level_per_eV_per_atom": 0.44, "unenhanced_sommerfeld_coefficient_mJ_per_K2_per_mol_of_atoms": 1.04, "density_g_per_cm3": 5.95, "volume_Å3_per_atom": 20.96, "magnetic_order": "none", "dimensions_of_bonding": 3, "is_polar": false, "nearest_neighbours_Å": {"Zn–Zn": 2.67, "Sr–Zn": 3.3, "Ba–Zn": 3.32}, "neighbours": {"Ba": "18 Zn (6 at 3.32 and 12 at 3.57 Å) and 2 Sr at 3.79 Å", "Sr": "12 Zn (3 at 3.30, 6 at 3.33 and 3 at 3.38 Å), 3 Sr at 3.53 Å and 1 Ba at 3.79 Å", "Zn1": "6 Zn at 2.82 Å and 6 Sr at 3.38 Å [icosahedron]", "Zn2": "9 Zn (3 at 2.67, 3 at 2.71 and 3 at 3.33 Å) and 3 Ba at 3.32 Å", "Zn3": "7 Zn at 2.67 to 2.90 Å, 3 Sr (1 at 3.30 and 2 at 3.33 Å) and 2 Ba at 3.57 Å [icosahedron]"}, "lowest_mixture_of_other_formulas": [{"formula": "BaZn5", "space_group": "Cmcm", "share_of_atoms": 0.5, "formation_energy_eV_per_atom": -0.26, "structure_is_from": "the Materials Project"}, {"formula": "SrZn2", "space_group": "Imma", "share_of_atoms": 0.5, "formation_energy_eV_per_atom": -0.246, "structure_is_from": "the Materials Project"}], "energy_above_that_mixture_meV_per_atom": 72}, "notes_on_the_results": {"notes": ["No lower state came from starting with parallel spins."]}, "run_times": {"relaxation_and_ground_state": ["The learned potential PET-MAD, first guess at the structure, which DFT may not use (12 atoms): 11 s on 4 vCPUs (AMD EPYC).", "r²SCAN single point, 5 runs (12 atoms): from 11 s (49 k-points, spin-polarised) to 26 s (392 k-points) on 4 vCPUs (AMD EPYC), summing to 91 s.", "r²SCAN relaxation, 2 runs (12 atoms): 11 s (196 k-points, 6 steps) and 12 s (392 k-points, 4 steps) on 16 vCPUs (AMD EPYC).", "r²SCAN single point with band energies (12 atoms, 196 k-points, bands at 98 k-points): 14 s on 16 vCPUs (AMD EPYC).", "Together these used 17 vCPU-minutes."]}}